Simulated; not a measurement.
{"material": "amorphous Ge₅₇Ba₄₃ oxide", "family": "optical oxide films and glasses", "design": {"base": "Ge", "second": "Ba", "second_percent": 43, "third": null, "third_percent": 0, "fourth": null, "fourth_percent": 0}, "nominal_atomic_percent": {"Ba": 16.73, "Ge": 22.18, "O": 61.09}, "method": "One cell of this glass, which learned potentials quenched from the melt and DFT then relaxed. One cell's values scatter about the glass's. Springs kept the hot anions from pairing. So fast a quench leaves more disorder than a real glass has, and the composition may really crystallise or unmix. VASP then calculated the cells in r²SCAN+rVV10 at one k-point, without spin. A cell counts as relaxed if no force is over 0.15 eV/Å. A learned potential proposes how the ions follow a strain or a field, and directions in which it slides are pinned. That can leave one cell's modulus a fifth too high. The moduli are Voigt's averages, an upper bound. Neighbours are counted within 1.32 times the cation's usual distance to its three nearest anions, and their means are over the cations. The mean bond length averages each kind of bond's median. The formation energy is from the elements' crystals and molecules, whose runs had their own cutoff and k-meshes, with no correction. The electrons' responses are plain r²SCAN's. The spectrum is of independent electrons on a finer mesh, with the empty bands raised by HSE06's shift. Tauc's line is fitted where α is 30,000 to 200,000 per cm, and no gap is given where it ends well below the cells' lowest transitions. The index is at 633 nm, from ε∞ in a finite field, with that spectrum's dispersion.", "check_against_measurements": {"summary": "Against measurements on dense films and bulk glasses of oxides and oxynitrides, this method's mean error, and its root-mean-square error in a change, were: density 1% low and 5% (45 cases); Young's modulus 18% low and 21% (29 cases); index 1% high and 3% (34 cases); dielectric constant κ 3% low and 37% (76 cases); Tauc gap 13% low and 23% (31 cases, and 1 with no value). Over amorphous materials of all sorts, they were 1% high and 2% for 50 bond lengths, and 1% high and 13% for 53 coordination numbers. No formation energy or thermal conductivity was compared.", "properties": {"density": {"bar": "met", "least_change_taken_as_resolved": "12%"}, "Young's modulus": {"bar": "missed, with an error in a change of 21% (23% among films), against a bar of 11% and 64% for predicting no change", "least_change_taken_as_resolved": "26%"}, "refractive index": {"bar": "missed, with an error in a change of 4.1% among films, against a bar of 3.5% and 19% for predicting no change", "least_change_taken_as_resolved": "7%"}, "dielectric constant κ": {"bar": "missed, with an error in a change of 37% (45% among films), against a bar of 15% and 90% for predicting no change", "least_change_taken_as_resolved": "57%"}, "Tauc gap": {"bar": "missed, with an error in a change of 23%, against a bar of 9% and 39% for predicting no change", "least_change_taken_as_resolved": "26%"}, "mean bond length": {"bar": "missed, with an error in a change of 2.7% among films, against a bar of 2% and 22% for predicting no change", "least_change_taken_as_resolved": "4%"}, "mean coordination number": {"bar": "missed, with an error in a change of 13% (15% among films), against a bar of 10% and 69% for predicting no change", "least_change_taken_as_resolved": "17%"}}}, "atoms_in_the_cell": {"Ba": 17, "Ge": 22, "O": 61}, "density_g_per_cm3": 5.03, "youngs_modulus_gpa": 58.552, "mean_coordination": 5.821, "mean_bond_length_angstrom": 2.395, "formation_energy_ev_per_atom": -2.381, "bulk_modulus_gpa": 57.314, "shear_modulus_gpa": 22.016, "failures": [], "structure_from_the_learned_potential": {"cubic_cell_side_angstrom": 11.784, "positions_angstrom": {"Ba": [[9.967, 5.358, 2.984], [7.85, 3.784, 5.734], [1.93, 0.256, 0.669], [3.241, 5.424, 5.346], [11.03, 3.094, 10.236], [7.328, 2.639, 1.018], [1.932, 0.767, 8.012], [6.929, 7.718, 4.304], [5.161, 6.043, 8.5], [10.187, 11.115, 6.502], [1.245, 8.322, 6.868], [6.119, 10.302, 0.414], [7.841, 8.634, 9.037], [4.55, 6.483, 0.652], [11.337, 7.507, 10.918], [10.824, 9.339, 2.841], [7.939, 1.189, 9.092]], "Ge": [[10.031, 0.23, 0.715], [9.709, 7.702, 6.044], [8.481, 0.243, 3.288], [4.655, 2.455, 6.82], [6.578, 0.18, 5.5], [2.693, 3.619, 10.777], [11.018, 2.004, 3.4], [3.096, 9.587, 2.965], [8.13, 7.544, 1.022], [4.648, 1.184, 10.129], [9.416, 5.664, 8.096], [5.587, 4.414, 3.037], [1.625, 3.636, 2.1], [4.815, 10.166, 9.011], [3.108, 2.396, 4.101], [4.651, 9.406, 6.04], [11.195, 10.897, 9.974], [7.993, 5.346, 10.759], [1.431, 4.964, 8.384], [1.491, 6.82, 2.66], [11.245, 3.266, 6.564], [1.479, 11.583, 4.58]], "O": [[4.549, 1.896, 8.532], [10.471, 6.98, 7.546], [1.508, 10.442, 3.183], [1.197, 10.872, 6.107], [11.204, 0.632, 1.976], [9.227, 1.866, 3.24], [1.892, 3.375, 9.168], [5.068, 5.983, 3.569], [10.986, 8.687, 5.389], [6.099, 10.254, 5.481], [1.4, 3.477, 0.208], [0.76, 4.424, 6.805], [8.955, 7.682, 2.554], [8.787, 8.485, 11.509], [2.701, 2.213, 2.223], [8.484, 11.515, 1.559], [2.216, 5.333, 1.966], [11.614, 3.282, 2.298], [5.024, 8.71, 9.901], [9.122, 6.325, 5.145], [0.305, 5.512, 9.548], [1.822, 3.627, 3.999], [7.763, 5.84, 7.694], [8.492, 5.763, 0.667], [5.301, 4.127, 1.359], [6.376, 10.889, 8.812], [8.021, 3.641, 10.521], [9.477, 5.876, 9.869], [5.14, 0.96, 6.056], [11.365, 1.784, 7.424], [9.205, 10.805, 4.191], [6.657, 6.387, 10.523], [9.653, 11.037, 9.165], [3.508, 9.379, 4.67], [3.692, 4.959, 10.557], [2.984, 0.636, 4.333], [0.287, 9.534, 9.335], [4.72, 3.159, 4.056], [2.708, 8.062, 2.148], [6.101, 1.076, 11.015], [2.583, 6.113, 7.818], [10.867, 10.608, 0.005], [3.849, 10.118, 7.472], [0.408, 0.553, 10.151], [9.91, 4.019, 7.595], [3.396, 2.0, 11.041], [6.81, 0.538, 3.741], [0.094, 0.9, 4.475], [8.466, 8.787, 6.554], [3.849, 11.362, 9.997], [7.919, 0.836, 6.367], [10.643, 3.224, 4.901], [6.502, 8.015, 1.458], [9.466, 1.44, 11.444], [1.367, 6.893, 4.361], [0.039, 7.09, 1.748], [3.066, 2.635, 6.104], [3.995, 10.468, 1.815], [5.545, 3.904, 6.872], [5.018, 7.769, 6.364], [7.309, 4.215, 3.328]]}}, "structure_relaxed_by_dft": {"cubic_cell_side_angstrom": 11.746, "positions_angstrom": {"Ba": [[9.97, 5.355, 3.006], [7.832, 3.748, 5.705], [1.952, 0.231, 0.67], [3.184, 5.44, 5.31], [10.995, 3.097, 10.206], [7.285, 2.627, 1.038], [1.947, 0.757, 7.989], [6.907, 7.663, 4.3], [5.15, 5.998, 8.486], [10.164, 11.089, 6.491], [1.258, 8.332, 6.922], [6.162, 10.25, 0.381], [7.807, 8.605, 8.994], [4.519, 6.522, 0.611], [11.274, 7.52, 10.861], [10.821, 9.3, 2.852], [7.889, 1.215, 9.057]], "Ge": [[10.01, 0.216, 0.702], [9.695, 7.696, 6.045], [8.443, 0.219, 3.269], [4.645, 2.463, 6.803], [6.547, 0.179, 5.469], [2.685, 3.606, 10.735], [10.978, 1.988, 3.378], [3.115, 9.542, 2.95], [8.111, 7.508, 1.04], [4.643, 1.168, 10.111], [9.389, 5.639, 8.08], [5.558, 4.454, 3.017], [1.623, 3.61, 2.075], [4.758, 10.101, 9.001], [3.118, 2.391, 4.084], [4.637, 9.361, 6.03], [11.16, 10.888, 9.93], [7.952, 5.323, 10.741], [1.437, 4.958, 8.351], [1.461, 6.784, 2.602], [11.22, 3.25, 6.536], [1.488, 11.543, 4.564]], "O": [[4.597, 1.92, 8.53], [10.431, 6.989, 7.579], [1.529, 10.414, 3.155], [1.206, 10.836, 6.096], [11.175, 0.619, 1.977], [9.179, 1.852, 3.216], [1.9, 3.356, 9.112], [4.987, 6.012, 3.544], [10.978, 8.682, 5.399], [6.073, 10.211, 5.437], [1.384, 3.446, 0.193], [0.746, 4.445, 6.766], [8.943, 7.669, 2.571], [8.749, 8.46, 11.476], [2.73, 2.202, 2.205], [8.467, 11.442, 1.541], [2.222, 5.307, 1.925], [11.568, 3.263, 2.265], [4.936, 8.636, 9.885], [9.117, 6.293, 5.179], [0.326, 5.508, 9.535], [1.805, 3.606, 3.972], [7.727, 5.82, 7.698], [8.48, 5.726, 0.682], [5.294, 4.162, 1.329], [6.325, 10.828, 8.816], [7.932, 3.617, 10.48], [9.458, 5.812, 9.861], [5.113, 0.942, 6.067], [11.35, 1.768, 7.4], [9.155, 10.739, 4.185], [6.641, 6.405, 10.517], [9.599, 11.005, 9.147], [3.489, 9.281, 4.664], [3.674, 4.958, 10.512], [3.002, 0.627, 4.325], [0.304, 9.546, 9.247], [4.731, 3.167, 4.043], [2.677, 8.039, 2.112], [6.093, 1.046, 11.01], [2.59, 6.111, 7.786], [10.86, 10.554, 11.742], [3.808, 10.082, 7.448], [0.411, 0.582, 10.125], [9.88, 3.992, 7.577], [3.392, 1.992, 11.018], [6.763, 0.533, 3.704], [0.096, 0.894, 4.468], [8.438, 8.784, 6.536], [3.804, 11.322, 9.974], [7.896, 0.85, 6.324], [10.611, 3.207, 4.872], [6.484, 7.984, 1.488], [9.428, 1.431, 11.399], [1.257, 6.831, 4.3], [0.018, 7.055, 1.668], [3.05, 2.643, 6.087], [4.039, 10.413, 1.805], [5.541, 3.914, 6.845], [5.038, 7.736, 6.393], [7.288, 4.311, 3.331]]}}, "run_times": ["melt and quench on the learned potential PET-MAD-S 1.6 (with VASP's single points, to correct its pressure), 6 runs (98 to 100 atoms): 4,202 to 5,650 s each on 4 vCPUs (Intel Xeon).", "r²SCAN+rVV10 relaxation in VASP, 6 runs (98 to 100 atoms): 1,059 to 5,626 s each on 16 vCPUs (AMD EPYC, Intel Xeon).", "r²SCAN response to a field in VASP, 4 runs (98 to 100 atoms): 2,624 to 6,535 s each on 16 vCPUs (AMD EPYC).", "r²SCAN+rVV10 force constants in VASP, 4 runs (98 to 100 atoms): 1,266 to 2,988 s each on 16 vCPUs (AMD EPYC).", "r²SCAN+rVV10 elastic constants in VASP, 6 runs (98 to 100 atoms): 2,874 to 3,880 s each on 16 vCPUs (AMD EPYC).", "HSE06 levels in VASP, 4 runs (98 to 100 atoms): 425 to 601 s each on 16 vCPUs (AMD EPYC).", "r²SCAN optical spectrum in VASP, 4 runs (98 to 100 atoms): 1,434 to 1,876 s each on 16 vCPUs (AMD EPYC)."]}